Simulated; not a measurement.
{"formula": "Y3CoGa3Si2", "space_group": "P-62m", "property": "magnetic ground state among collinear orders", "method": {"name": "r²SCAN", "program": "dft", "known_error": "On metals of V to Ni other than oxides and halides in our tests, it told rightly whether a magnet has a net moment or is an antiferromagnet in 82 of 96, made strong magnets' net moments 14% too large on average, and gave moments to 13 of 22 that have no magnetic order. Its competing phases and elements may have used any of our builds. Put on one zero, their energies agreed within 0.13 meV per atom in nine of ten, but about one magnetic run in fifty ended in another state."}, "notes": ["The moments are spins alone, and a site's is that within a sphere whose radius is about 0.4 of its atom's shortest bond.", "r²SCAN puts the magnetic metals Cr, Fe and Co too low in energy beside many of their compounds, so one that has been made can seem unstable, most of all where that element is among its competing phases.", "Plain r²SCAN's moments in the antiferromagnetic metals that we tested were about right where the measured ones are large, but 1 to 2 μB too high where those are about 2 μB or less. Plain r²SCAN also gives moments, small or large, to many metals that have no magnetic order."], "caution": "Some of these results are doubtful; see the notes after them.", "structure": {"cell": {"a": 6.847, "c": 4.125}, "sites": [["Y", "3f", 0.4016, 0, 0], ["Co", "1a", 0, 0, 0], ["Ga", "3g", 0.7675, 0, 0.5], ["Si", "2d", "1/3", "2/3", 0.5]], "relaxed_in": "r²SCAN", "starting_structure": "a calculated one from the Alexandria database"}, "values": {"magnetic_order": "antiferromagnetic", "kind_of_order_is_decided_in_this_method": true, "net_moment_μB_per_formula_unit": 0.0, "site_moments_μB": {"Co": [0.63, -0.63]}, "list_of_orders": [{"order": "the ground state's order (spins opposed in all of the Co–Co pairs at 4.12 Å and none at 6.84 Å)", "energy_meV_per_magnetic_atom": -4.3}, {"order": "no moments", "energy_meV_per_magnetic_atom": 0}]}, "ground_state": {"method": "r²SCAN", "program": "dft", "energy_above_hull_meV_per_atom": 110}, "notes_on_the_results": {"notes": ["By their coarse meshes of k-points, the list's energies can be several meV off.", "Spins are opposed in all of the Co–Co pairs at 4.12 Å. The spins form alternating (001) layers, 4.1 Å apart. Only some starts reach its moments, and DFT often gives such a metal moments that the real one lacks, so this one's may not be real.", "This is the lowest state found from seven collinear starts. The list's distances and energies, per Co, are from rougher runs with fewer k-points, on the structure relaxed from parallel spins. With the two compared states relaxed and with the full k-points, this state lies 4.5 meV per Co below the state without moments."]}}